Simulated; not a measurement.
{"formula": "CaLa2Y3Te6", "space_group": "C2/m", "property": "relaxed structure and formation energy", "method": {"name": "r²SCAN+rVV10", "program": "dft"}, "notes": ["A learned potential took the relaxation's first steps, and DFT finished it. No distortion of lower symmetry was looked for, except any that an order of spins or orbitals brings, so the crystal may be unstable against one.", "The values with spin–orbit coupling rest on a further run, with no atom moved. All the others leave it out.", "The hull is built from a list of measured and predicted phases of these elements, in the same method. Most of those were relaxed by a learned potential and then loosely by DFT, which in a few left the potential's cell as it was.", "In our tests the cohesive energies of 22 transition metals missed by 0.4 eV per atom on average, and a compound carries its elements' errors in proportion.", "The states at the Fermi level are averaged over about 0.1 eV.", "A label such as Y1 counts that element's sites, in the structure's order.", "The formation energy is relative to fcc Ca, double hcp La, hcp Y (ferromagnetic in r²SCAN+rVV10, unlike the real metal; the moments lower that metal by about 40 meV per Y atom) and trigonal Te.", "Our list of phases has no other structure of this formula, so none was compared."], "structure": {"cell": {"a": 19.395, "b": 4.417, "c": 8.91, "beta": 103.53}, "sites": [["Ca", "2a", 0, 0, 0], ["La", "4i", 0.3284, 0, 0.6601], ["Y", "2c", 0, 0, 0.5], ["Y", "4i", 0.3291, 0, 0.1696], ["Te", "4i", 0.1601, 0, 0.5915], ["Te", "4i", 0.1653, 0, 0.0704], ["Te", "4i", 0.4967, 0, 0.2506]], "relaxed_in": "r²SCAN+rVV10", "before_relaxation": {"source": "a calculated one from the Alexandria database", "space_group": "C2/m", "cell": {"a": 19.468, "b": 4.433, "c": 8.972, "beta": 103.38}, "sites": [["Ca", "2a", 0, 0, 0], ["La", "4i", 0.3296, 0, 0.6613], ["Y", "2c", 0, 0, 0.5], ["Y", "4i", 0.3297, 0, 0.1704], ["Te", "4i", 0.161, 0, 0.5907], ["Te", "4i", 0.1657, 0, 0.0708], ["Te", "4i", 0.4967, 0, 0.2509]]}}, "values": {"formation_energy_eV_per_atom": -1.708, "energy_above_hull_meV_per_atom": 17, "cohesive_energy_eV_per_atom": 4.93, "band_gap_eV": 0.0, "states_at_fermi_level_per_eV_per_atom": 0.56, "unenhanced_sommerfeld_coefficient_mJ_per_K2_per_mol_of_atoms": 1.33, "density_g_per_cm3": 6.04, "volume_Å3_per_atom": 30.92, "magnetic_order": "none", "formation_energy_with_spin_orbit_eV_per_atom": -1.699, "band_gap_with_spin_orbit_eV": 0.0, "states_at_fermi_level_with_spin_orbit_per_eV_per_atom": 0.56, "dimensions_of_bonding": 3, "is_polar": false, "nearest_neighbours_Å": {"Y–Te": 3.02, "Ca–Te": 3.12, "La–Te": 3.18}, "neighbours": {"Ca": "6 Te (2 at 3.12 and 4 at 3.15 Å) [CaTe₆ octahedron]", "La": "6 Te at 3.18 to 3.30 Å [LaTe₆ octahedron, angles 86 to 96°]", "Y1 and Y2": "6 Te at 3.02 to 3.16 Å [YTe₆ octahedron, angles 87 to 96°]", "Te1": "3 Y (1 at 3.02 and 2 at 3.04 Å) and 3 La (1 at 3.18 and 2 at 3.19 Å)", "Te2": "3 Y at 3.09 Å, 1 Ca at 3.12 Å and 2 La at 3.24 Å", "Te3": "3 Y (2 at 3.12 and 1 at 3.16 Å), 2 Ca at 3.15 Å and 1 La at 3.30 Å"}, "lowest_mixture_of_other_formulas": [{"formula": "YTe", "space_group": "P6_3/mmc", "share_of_atoms": 0.5, "formation_energy_eV_per_atom": -1.578, "structure_is_by_analogy": true}, {"formula": "LaTe", "space_group": "Fm-3m", "share_of_atoms": 0.333, "formation_energy_eV_per_atom": -1.842, "structure_is_from": "the Materials Project"}, {"formula": "CaTe", "space_group": "Fm-3m", "share_of_atoms": 0.167, "formation_energy_eV_per_atom": -1.927, "structure_is_from": "the Materials Project"}], "energy_above_that_mixture_meV_per_atom": 17}, "notes_on_the_results": {"notes": ["Through its 6 Te, Ca shares edges with 2 Ca, 4 La and 6 Y, and corners with 6 Y. Through its 6 Te, La shares edges with 2 Ca, 4 La and 6 Y, and corners with 6 Y. Through its 6 Te, Y1 shares edges with 2 Ca, 4 La and 6 Y, and corners with 4 Ca and 2 La. Through its 6 Te, Y2 shares edges with 2 Ca, 4 La and 6 Y, and corners with 1 Ca and 5 La.", "The YTe in the mixture lies 35 meV per atom below a measured form, which is in space group Fm-3m (COD 9008769).", "No lower state came from starting with parallel or opposed spins."], "on_the_method": {"known_error": "On compounds with a large volume per atom in our tests, it missed measured formation enthalpies by 0.06 eV per atom and volumes by 1.7% on average. Its competing phases and elements may have used any of our builds. Put on one zero, their energies agreed within 0.13 meV per atom in nine of ten, but about one magnetic run in fifty ended in another state."}}, "run_times": {"relaxation_and_ground_state": ["The learned potential PET-MAD, first guess at the structure, which DFT may not use (12 atoms): 15 s on 4 vCPUs (Intel Xeon).", "r²SCAN+rVV10 single point (12 atoms, 24 k-points, spin-polarised): 21 s on 4 vCPUs (AMD EPYC).", "r²SCAN+rVV10 single point, 13 runs: from 8 s (12 atoms, 108 k-points, light settings) to 42 s (24 atoms, 60 k-points, spin-polarised, light settings) on 16 vCPUs (AMD EPYC), summing to 4.0 min.", "r²SCAN+rVV10 relaxation (12 atoms, 120 k-points, 5 steps): 14 s on 16 vCPUs (AMD EPYC).", "r²SCAN+rVV10 single point with band energies (12 atoms, 135 k-points, bands at 196 k-points): 12 s on 16 vCPUs (AMD EPYC).", "r²SCAN+rVV10 single point with density of states (12 atoms, 80 k-points, 640-point k-mesh for the density of states): 24 s on 16 vCPUs (AMD EPYC).", "r²SCAN+rVV10+SOC single point with density of states (12 atoms, 80 k-points, 640-point k-mesh for the density of states): 91 s on 16 vCPUs (AMD EPYC).", "Together these used 1.7 vCPU-hours."]}}